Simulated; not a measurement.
{"formula": "ZnAl2Te3Se", "space_group": "P1", "property": "Raman spectrum", "method": {"name": "harmonic modes at Γ, from force constants by displacements in r²SCAN+rVV10, and Born charges and Raman tensors by perturbation theory in r²SCAN, with Placzek's formula for a powder's areas at 532 nm and 300 K, off resonance", "program": "The DFT code, with our own scripts for the modes, their symmetries and their areas", "known_error": "In our tests on 40 insulators, half of 110 measured Raman lines were met within 1.4%, and nine in ten within 7%; the line of largest area was the one that is measured strongest in 8 of 10 crystals (whose spectra we took from memory), and no efficiency was set against a measured one."}, "notes": ["Strongest means of largest area. Widths aren't calculated, and a narrow line may stand taller.", "Only a few kinds of bond are examined in naming a mode's motion, so it may also stretch others.", "Stability away from Γ wasn't calculated.", "The values leave out spin–orbit coupling.", "The remaining notes are on the crystal's structure and ground state.", "The gap in r²SCAN+rVV10 is typically 20 to 30% too narrow, by our tests.", "With spin–orbit coupling a gap in r²SCAN+rVV10 is usually too narrow, so it needn't be nearer the real one than the gap without."], "caution": "Some of these results are doubtful; see the notes after them.", "values": {"lines_allowed_by_symmetry": 18, "strongest_line_cm-1": 107, "strongest_line_percent_of_area": 37, "strongest_line_efficiency_1e-9_per_cm_per_sr": 2000, "total_efficiency_1e-9_per_cm_per_sr": 5600, "lines": [{"frequency_cm-1": 66, "symmetry": "A", "area_percent_of_strongest": 20, "kinetic_energy_and_motion": "Te 66%, Zn 21%"}, {"frequency_cm-1": 70, "symmetry": "A", "area_percent_of_strongest": 19, "kinetic_energy_and_motion": "Te 61%, Zn 19%, Se 16%"}, {"frequency_cm-1": 85, "symmetry": "A", "area_percent_of_strongest": 6, "kinetic_energy_and_motion": "Te 54%, Zn 30%"}, {"frequency_cm-1": 92, "symmetry": "A", "area_percent_of_strongest": 12, "kinetic_energy_and_motion": "Te 79%"}, {"frequency_cm-1": 99, "symmetry": "A", "area_percent_of_strongest": 7, "kinetic_energy_and_motion": "Te 53%, Se 27%"}, {"frequency_cm-1": 107, "symmetry": "A", "area_percent_of_strongest": 100, "kinetic_energy_and_motion": "Te 91%"}, {"frequency_cm-1": 118, "symmetry": "A", "area_percent_of_strongest": 79, "kinetic_energy_and_motion": "Se 56%, Te 40%"}, {"frequency_cm-1": 146, "symmetry": "A", "area_percent_of_strongest": 9, "kinetic_energy_and_motion": "Te 70%, Se 22%"}, {"frequency_cm-1": 165, "symmetry": "A", "area_percent_of_strongest": 4, "kinetic_energy_and_motion": "Te 56%, Se 28%"}, {"frequency_cm-1": 170, "symmetry": "A", "area_percent_of_strongest": 3, "kinetic_energy_and_motion": "Zn 47%, Te 33%, Se 19%"}, {"frequency_cm-1": 172, "symmetry": "A", "area_percent_of_strongest": 3, "kinetic_energy_and_motion": "Zn 63%, Te 32%"}, {"frequency_cm-1": 192, "symmetry": "A", "area_percent_of_strongest": 4, "kinetic_energy_and_motion": "Zn 48%, Se 35%, Te 17%; stretches Zn–Se"}, {"frequency_cm-1": 282, "symmetry": "A", "area_percent_of_strongest": 1, "kinetic_energy_and_motion": "Al 83%, Te 15%"}, {"frequency_cm-1": 299, "symmetry": "A", "area_percent_of_strongest": 1, "kinetic_energy_and_motion": "Al 86%"}, {"frequency_cm-1": 308, "symmetry": "A", "area_percent_of_strongest": 1, "kinetic_energy_and_motion": "Al 84%; stretches Al–Se"}, {"frequency_cm-1": 328, "symmetry": "A", "area_percent_of_strongest": "<1", "kinetic_energy_and_motion": "Al 90%"}, {"frequency_cm-1": 334, "symmetry": "A", "area_percent_of_strongest": "<1", "kinetic_energy_and_motion": "Al 85%; stretches Al–Se"}, {"frequency_cm-1": 350, "symmetry": "A", "area_percent_of_strongest": 3, "kinetic_energy_and_motion": "Al 89%; stretches Al–Se"}], "optical_modes_by_where_symmetry_allows_them": {"Raman and infrared": "18A"}, "mean_electronic_permittivity": 7.0}, "structure": {"cell": {"a": 5.896, "b": 5.9, "c": 7.099, "alpha": 114.45, "beta": 113.51, "gamma": 90.85}, "sites": [["Zn", "1a", 0, 0, 0], ["Al", "1a", 0.247, 0.719, 0.4838], ["Al", "1a", 0.4812, 0.4803, 0.0031], ["Te", "1a", 0.0933, 0.5858, 0.7297], ["Te", "1a", 0.6203, 0.1213, 0.7288], ["Te", "1a", 0.8624, 0.8787, 0.2656], ["Se", "1a", 0.3747, 0.3641, 0.2517]], "relaxed_in": "r²SCAN+rVV10", "starting_structure": "a calculated one from the Open Quantum Materials Database"}, "ground_state": {"method": "r²SCAN+rVV10", "program": "dft", "energy_above_hull_meV_per_atom": 13, "magnetic_order": "none"}, "notes_on_the_results": {"notes": ["The line at 118 cm⁻¹ is 79% as strong as the strongest, so the calculation's error could make them change places.", "In the vibration at 107 cm⁻¹, with the largest move of an atom taken as 0.1 Å, the first-order changes of length include +0.01 to +0.02 Å for Al–Se (2.42 Å long), 0.00 to +0.03 Å for Al–Te (2.62 to 2.63 Å long) and +0.01 to +0.03 Å for Zn–Te (2.64 to 2.65 Å long).", "For the three strongest lines, the sites with at least 15% of the kinetic energy are: Te2 (45%) and Te1 (44%) in the A line at 107 cm⁻¹; Se (56%) and Te3 (30%) in the A line at 118 cm⁻¹; Te2 (27%), Te1 (25%) and Zn (21%) in the A line at 66 cm⁻¹. An element's sites are numbered in the structure's order.", "With a least direct gap of only 2.15 eV in r²SCAN+rVV10, the Raman strengths are rough, and in our test a gap of 1.2 eV gave ZnO the wrong strongest line. They grow fast as a gap narrows, so any error in the gap shows in them, and a laser of 2.33 eV that is near the real gap, or above it, gives other strengths, by resonance.", "Polar modes are given at their transverse frequencies, with only the Raman area that is scattered within about 15 cm⁻¹ of those. Their longitudinal and oblique waves scatter at other frequencies, up to 360 cm⁻¹, and are left out of the lines, the total and the shares."]}, "run_times": {"this_property": ["r²SCAN+rVV10 finite-difference Γ-point phonons with their ground state (7 atoms, 96 k-points): 2.0 min on 16 vCPUs (AMD EPYC).", "r²SCAN DFPT permittivity and Born charges with their ground state (7 atoms, 96 k-points, 180-point k-mesh for the density and further k-points of its own for the field's response): 51 s on 16 vCPUs (AMD EPYC).", "r²SCAN DFPT Raman tensors and χ⁽²⁾ with their ground state (7 atoms, 4×4×4 k-mesh, 294-point k-mesh for the density and further k-points of its own for the field's response): 18 min on 16 vCPUs (Intel Xeon).", "Together these used 5.5 vCPU-hours."]}}